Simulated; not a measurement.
{"property": "XPS core-level shifts at a defect", "host": "zinc-blende CdTe", "formula": "CdTe", "space_group": "F-43m", "defect": "As on a site of Te next to In on a site of Cd", "symbol": "As_Te–In_Cd(0)", "charge": 0, "series": ["Core-level shifts of In in zinc-blende CdTe", "Core-level shifts of As in zinc-blende CdTe", "Core-level shifts of the host's atoms around a guest on a site of Te next to In on a site of Cd in zinc-blende CdTe"], "method": "Every value is calculated by DFT, and not measured, in the plane-wave PAW program VASP 6.6.1. The cell has 216 sites, on a lattice from r²SCAN in our DFT code, with one mean-value k-point, a cutoff of 320 eV and the PAW files As_GW, Cd, In_d and Te_GW. The start is the lowest state of this charge in an earlier search of many sites, shapes and spins, in r²SCAN and HSE06. Its relaxation is in the meta-GGA r²SCAN, as a closed shell. That state's bonds, charges and core levels are used to choose at most three atoms, within 5.5 Å of the defect. On that structure, r²SCAN, the screened hybrid HSE06 and the GGA PBEsol give each one's binding energy as the difference of two total energies (ΔSCF), without and with a whole core hole. Its electron leaves the cell, the valence electrons relax, and the atoms and the other core electrons are held. The hole has no spin, and there is no spin–orbit coupling. Such an energy holds a constant of the PAW file, so only its shift is given, from a reference in the same supercell. Our own code aligns each cell with the perfect one by its far atoms' core levels, and takes out the potential of a charged defect's images, as Kumagai and Oba's point charges (Phys. Rev. B 89, 195205) in the crystal's calculated static permittivity. Bader charges are from critic2, with the smooth valence density summed in the whole density's basins, so they can differ from all-electron ones. The warm-ups start from neutral atoms' density, which in a charged cell draws a harmless warning from VASP's mixer (BRMIX).", "definitions": "A positive shift is to a higher binding energy. It's that between two peaks of one sample, with one Fermi level, in the limit of few defects. A defect that moves the Fermi level also moves all the peaks together, which isn't counted. A charged defect's own potential is counted, with no screening by free carriers or by a nearby defect of the other sign. The initial-state part is from the Kohn–Sham core level in the ground state, and the screening part is the rest, which is negative where the electrons screen the hole better than at the reference. The final state is the one that an SCF with a closed shell reached, and there are no satellites, widths or intensities. Few atoms lie beside a dilute defect, so a shift doesn't show that its peak could be seen. A small v is a vacancy.", "lab_check": "This method missed its lab check, whose mark was a mean miss of 25%. On 36 shifts of a host's atom with one or two known bonds changed, r²SCAN's mean miss was 0.63 eV, or 56% of the measured shifts' mean size (59% in HSE06 and 52% in PBEsol). Of the 34 that were measured at 0.3 eV or more, it gave 33 the right sign and 1 almost no shift, but it gave the smaller shift of Si–H in silicon the wrong sign. All are lines of O, C, Si, Ge or As, so no metal's line was checked, and none was measured at a lone defect in a bulk crystal. They are of the same bond at a surface, at an interface or in a film, where its strain, screening and charge differ. Our shift was too large in 13 of the 14 where our defect was charged (mostly O–H), and too small in 15 of the 22 where it was neutral. On 6 shifts between two forms of a guest, mostly in heavily doped or implanted samples, r²SCAN's mean miss was 2.55 eV (89%), with every sign right. Most of that miss is from two shifts in SiO₂ between forms of opposite charge, which it made about 2.5 times too large.", "known_error": "In our tests in r²SCAN, a cell about twice as large moved 35 shifts at 16 charged defects by a mean 0.02 eV (1.5% of their mean size) and at most 0.08, and 12 shifts at 6 neutral ones by a mean 0.04 eV (6%) and at most 0.15, at a deep defect in silicon. A cutoff of 600 eV with harder PAW files for the light elements moved 20 shifts by a mean 0.01 eV (0.7%). Like atoms' core levels in the perfect cells differ by up to 0.04 eV, and mostly by under 0.01, so a shift of under 0.1 eV means little. Searching 61 defects again, with three times the random moves, found a lower state at 7 of their 183 stable charges (4%).", "notes": ["This PAW file for As freezes the shallow 3d shell that holds the hole, which can put its shifts off, above all beside O or F. "], "lines": [{"line": "In 3d", "atom": "In1", "which": "the defect's own In", "neighbours_in_r²SCAN": "1 As at 2.59 Å and 3 Te at 2.87 Å", "Bader_charge_in_r²SCAN_e": 0.81, "against": "the line of In_Cd(+1) in the same crystal", "shift_eV": {"r²SCAN": -0.58, "HSE06": -0.59, "PBEsol": -0.52}, "agreement_between_methods": "The three methods agree on the sign. They span 0.07 eV, or 12% of their mean size.", "parts_in_r²SCAN_eV": {"initial_state": -0.58, "screening": 0.0}, "alignment_and_images_included_in_r²SCAN_eV": -0.21, "reference_sites_in_r²SCAN": [{"neighbours": "4 Te at 2.83 Å", "Bader_charge_e": 0.83}]}, {"line": "As 3d", "atom": "As2", "which": "the defect's own As", "neighbours_in_r²SCAN": "1 In at 2.59 Å and 3 Cd at 2.62 to 2.63 Å", "Bader_charge_in_r²SCAN_e": -0.7, "against": "the line of As_Te(-1) in the same crystal", "shift_eV": {"r²SCAN": 0.66, "HSE06": 0.69, "PBEsol": 0.59}, "agreement_between_methods": "The three methods agree on the sign. They span 0.10 eV, or 15% of their mean size.", "parts_in_r²SCAN_eV": {"initial_state": 0.67, "screening": -0.01}, "alignment_and_images_included_in_r²SCAN_eV": 0.21, "reference_sites_in_r²SCAN": [{"neighbours": "4 Cd at 2.59 Å", "Bader_charge_e": -0.69}]}, {"line": "Cd 3d", "atom": "Cd4", "which": "the Cd whose bonds the defect changes most, or one of several such, which is on or near a site of its own, 2.6 Å from the nearest part of the defect", "neighbours_in_r²SCAN": "1 As at 2.62 Å and 3 Te at 2.87 to 2.88 Å", "Bader_charge_in_r²SCAN_e": 0.58, "against": "the line of Cd in the perfect crystal", "shift_eV": {"r²SCAN": -0.24, "HSE06": -0.24, "PBEsol": -0.2}, "agreement_between_methods": "The three methods agree on the sign. They span 0.04 eV, or 18% of their mean size.", "parts_in_r²SCAN_eV": {"initial_state": -0.2, "screening": -0.04}, "alignment_and_images_included_in_r²SCAN_eV": 0.0, "reference_sites_in_r²SCAN": [{"neighbours": "4 Te at 2.84 Å", "Bader_charge_e": 0.6}]}], "structure_in_r²SCAN": {"shape": "One In lies on a 4-fold site of Cd, with 1 As at 2.59 Å and 3 Te at 2.87 Å. One As lies on a 4-fold site of Te, with 1 In at 2.59 Å and 3 Cd at 2.62 to 2.63 Å. Those two atoms are 2.59 Å apart.", "largest_force_eV_per_Å": 0.03, "triplet_above_the_closed_shell_at_this_structure_and_k_point_eV": 1.62, "nearest_and_most_shifted_atoms": {"columns": "atom, x, y and z (Å from the defect's middle), Bader charge (e), and initial-state shift (eV; As 3d, Cd 3d, In 3d and Te 3d) from its own site in the perfect crystal, or for one of the defect's own atoms from its reference", "rows": ["In1 -0.747 0.748 0.747 +0.81 -0.58", "As2 0.748 -0.748 -0.747 -0.70 +0.67", "Cd3 -0.807 -2.242 -2.243 +0.58 -0.20", "Cd4 2.242 0.806 -2.244 +0.58 -0.20", "Cd5 2.243 -2.244 0.807 +0.58 -0.20", "Te6 -2.496 2.496 -0.712 -0.61 +0.24", "Te7 0.712 2.496 2.496 -0.61 +0.24", "Te8 -2.496 -0.713 2.496 -0.61 +0.24", "Te9 3.974 -3.975 -0.715 -0.60 -0.08", "Te10 0.713 -3.975 -3.976 -0.60 -0.08", "Te11 3.975 -0.714 -3.976 -0.60 -0.08", "Te12 4.008 -0.758 2.515 -0.60 -0.05", "Te13 0.758 -4.008 2.515 -0.60 -0.05", "Te14 4.007 2.515 -0.759 -0.60 -0.05", "Te15 -2.516 -4.008 -0.759 -0.60 -0.05", "Te16 0.759 2.515 -4.008 -0.60 -0.05", "Cd17 -0.925 4.168 4.167 +0.60 +0.09", "Cd18 -4.169 4.168 0.923 +0.60 +0.09"]}, "references": {"As_Te(-1)": "One As lies on a 4-fold site of Te, with 4 Cd at 2.59 Å.", "In_Cd(+1)": "One In lies on a 4-fold site of Cd, with 4 Te at 2.83 Å."}, "primitive_cell_Å": ["3.2787 -3.2787 0.0000", "-3.2787 0.0000 -3.2787", "3.2787 3.2787 0.0000"], "supercell_matrix": [[-3, -6, -3], [-3, 0, 3], [-3, 0, -3]], "nearest_image_Å": 19.7}, "run_times": ["r²SCAN relaxation in VASP, with core levels and a triplet's single point, 3 runs (216 atoms): 1,800 to 2,683 s each on 16 vCPUs (AMD EPYC, Intel Xeon).", "r²SCAN relaxation of the perfect cell in VASP, with core levels (216 atoms): 1,719 s on 16 vCPUs (AMD EPYC).", "r²SCAN single point in VASP, and its Bader charges in critic2, 4 runs (216 atoms): 1,150 to 2,111 s each on 16 vCPUs (AMD EPYC, Intel Xeon).", "r²SCAN single points without a core hole and with each, in VASP, from a semilocal warm-up, 5 runs (216 atoms): 1,744 to 7,276 s each on 16 vCPUs (AMD EPYC, Intel Xeon).", "HSE06 single point without a core hole, in VASP, from a semilocal warm-up, 4 runs (216 atoms): 4,176 to 5,639 s each on 16 vCPUs (AMD EPYC, Intel Xeon).", "HSE06 single point with a core hole, in VASP, from a semilocal warm-up, 7 runs (216 atoms): 4,794 to 8,454 s each on 16 vCPUs (AMD EPYC, Intel Xeon).", "PBEsol single points without a core hole and with each, in VASP, from a semilocal warm-up, 5 runs (216 atoms): 1,020 to 2,057 s each on 16 vCPUs (AMD EPYC, Intel Xeon).", "PBEsol single point without a core hole, in VASP, from a semilocal warm-up (216 atoms): 646 s on 16 vCPUs (Intel Xeon)."]}